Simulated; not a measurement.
{"subject": "A step of wet etching: the Si–Ge bond of SiH₂(GeH₃)–GeH₃, attacked in water by HO₂⁻, as an oxidant, with 1 further water molecule", "context": "The cluster is a free molecule that stands for one site of SiGe, with no lattice to hold it. The etchant is met in the SC-1 clean. Clusters and etchants are crossed systematically, so this needn't be a workable etch, and one step's rate isn't a film's etch rate.", "cluster_smiles": "[GeH3][SiH2:1][GeH3:2]", "etchant_smiles": "[O-:3][OH:4]", "numbered_atoms": "1 is the centre, 2 leaves it, and 3 or an atom like it attacks, and parts from 4. Protons on N, O, S and halogens are free to move, so the names are of the starting forms.", "total_charge": -1, "method": {"search": "A learned potential (OrbMol-v2), with a correction for the solvent that we fitted to DFT, searched at random for the complexes, intermediates and saddles, with protons passing directly or by way of the other molecules. It kept only paths on which the named etchant breaks the named bond, though a water may bind the centre too, and which leave the cluster's other bonds whole. So an attack by another of the molecules, on another bond or on a capping group may be faster. Most of that search ran on a quicker network that we taught to copy the potential, which then refined the lowest. All structures are closed shells, so no path by way of radicals, or of the solid's own electrons and holes, was searched.", "structures_and_vibrations": "B3LYP-D4 in PySCF, in a C-PCM continuum of water with SMD's radii (but at least 2 Å for metals), then converged the lowest candidates, followed each saddle downhill to both its ends by relaxations in short steps, and gave the vibrations, by differences of its forces. Its basis is def2-SVP on H to F, and def2-TZVP on heavier atoms without the main groups' f functions, with diffuse functions on N, chalcogens and halogens. Every structure, vibration and energy here is from DFT or beyond. ", "energies": "Final energies are single points by PySCF, in the def2-TZVPD basis with density fitting, in SMD's continuum of water at 25 °C, with SMD18's radii for Br and I and at least 2 Å for each metal. Elements past Kr have def2's scalar-relativistic core potentials, and there is no other relativity, no spin–orbit coupling and no counterpoise correction. The second continuum is C-PCM, with 1.2 times the van der Waals radii (1.32 Å for H, and at least 2.4 Å for metals) and no surface tensions. The values in a vacuum are on the same structures. There most ions with two or more negative charges don't bind their last electrons, which only the basis holds in. CCSD(T) is a composite estimate of its basis limit in a vacuum, with ωB97M-V's solvation energy added: Hartree–Fock in quadruple zeta, MP2's correlation extrapolated from triple and quadruple zeta (both by PySCF), and Psi4's DLPNO-CCSD(T) less its local MP2 in triple zeta, with its normal cut-offs, but for a tight one on pairs and looser ones on triples. The bases are jun-cc-pV(n+d)Z for H, B to F and Al to Cl, cc-pwCVnZ for the d block, and aug-cc-pwCVnZ less its highest diffuse shell for the heavier p block, with core potentials from Cu on. The d block's outer cores and the heavier p block's d shells are correlated, and other cores are frozen. On 14 small reactions of ours, the local approximation was 0.014 eV (0.6% of their mean size) from canonical CCSD(T) on average, and at most 0.04 eV (3%), and bound every complex a little too weakly.", "charges_and_bond_orders": "Charges, Wiberg's bond orders (both in intrinsic atomic orbitals) and frontier levels are ωB97M-V's in SMD. Atoms are numbered by their lines in that point's own structure, and angles are in degrees.", "free_energies": "A free energy adds to each method's energy the zero-point and thermal terms of a rigid rotor and harmonic oscillator, with Grimme's free-rotor entropy for soft modes, at 1 mol/L. Each state is the lowest arrangement that was found for it, with no symmetry number or entropy of conformers, so values are for one bond. Changes of conformer and of hydrogen bonds, the moves of protons away from an intermediate's centre or within the reactants' and products' complexes, and a metal's uptake of water are all taken to be fast.", "barriers_and_rates": "The barrier is the largest rise in free energy along the path, from the separate reactants, their complex, or any intermediate that is reached before that rise's top. B3LYP-D4, with estimated thermal terms, judges which minima off the path are so reached. But where such a minimum seemed deep enough to raise the barrier, and its way in lay within about 30 kJ/mol of that top, ωB97M-V at 25 °C settles it for all methods. Every method's barrier is along the path that is lowest by ωB97M-V, which needn't be its own lowest. Rates are Eyring's, with no tunnelling or recrossing. The continuum is that of pure water at 25 °C at every temperature, which is a rough stand-in for a hot or concentrated bath, and its own entropy is counted in the energy. Bringing molecules together costs a gas's entropy here, so a barrier from the separate reactants probably grows too fast with temperature, by roughly 15 kJ/mol in 100 K, and these rates give no reliable activation energy."}, "known_errors": "These calculations missed their check against measurements, in every method. On 31 measured rates of molecules in water, ωB97M-V's barriers are 13 kJ/mol (17%) off on average, which is over a hundredfold in rate. It orders 49 of 53 clearly different pairs of molecules' rates rightly, but its differences are about as far off as the measured ones are large. Against 19 etch rates of Si, Ge and their compounds, each taken as one site's barrier, it's 27 kJ/mol (30%) off, and orders only 16 of 21 clear pairs rightly, so it doesn't predict selectivities. Its 22 activation energies are 30 kJ/mol (51%) too low on average. No molecule tested an oxidation, fluoride's attack on Si, or any bond of Si or Ge but Si–O, and nothing tested HfO₂, ZrO₂, a low-k film or any III–V compound but AlN. For bonds of Ge, ωB97M-V rightly makes SiGe slower than Si in TMAH, but with a barrier 40 kJ/mol (46%) too high. That of Ge in H₂O₂ is 57 (83%) too high, which wrongly makes it slower than Si there, though it really etches far faster. The continuum alone hydrates a small ion too weakly, so with few waters the separate reactants lie too high, by tens of kJ/mol where there are none, and the levels above them are too low. The barrier can still be much higher, with so little water to carry a proton or hydrate the group that leaves. In our oxidations by peroxides, ωB97M-V is on average 14 kJ/mol (about 12% of the barrier) above CCSD(T) at 100 highest saddles whose O–O is over 1.7 Å, by up to 49, but on average level with it at 292 shorter ones. So a barrier with a long O–O is probably too high, and its choice between two mechanisms with unlike O–O lengths is unreliable. The products' complex is the lowest oxidised form that was found, which may lie further steps beyond the last saddle. In our own tests, three new searches in place of the one, with an earlier and less thorough way of following them up, moved 102 barriers by 4 kJ/mol (6%) on average, 13 of them by over 10, and by at most 26. Converging and vibrating the structures again in a triple-zeta basis on every atom moved 21 smaller cases' barriers by 1.2 kJ/mol (1.4%) on average, and by at most 4. The forces leave out the grid's response. Adding it, on a finer grid, moved 34 structures' free energies by 0.3 kJ/mol on average (0.4% of a typical barrier), and by at most 3.", "separate_reactants": {"about": "The zero of every level is the cluster alone at 1 mol/L, and the etchant together with its waters at 1 mol/L, each in the continuum.", "cluster": {"centre": "Si2", "centre's_charge": 0.28, "centre's_neighbours": [{"atoms": "Si2–Ge3", "group": "GeH₃, which leaves", "length_ang": 2.39, "bond_order": 1.0, "charge": 0.23}, {"atoms": "Si2–Ge1", "group": "GeH₃", "length_ang": 2.391, "bond_order": 1.0, "charge": 0.23, "angle_from_the_leaving_atom": 111}, {"atoms": "Si2–H7", "group": "H", "length_ang": 1.488, "bond_order": 0.96, "charge": -0.12, "angle_from_the_leaving_atom": 110}, {"atoms": "Si2–H8", "group": "H", "length_ang": 1.488, "bond_order": 0.96, "charge": -0.12, "angle_from_the_leaving_atom": 109}], "highest_filled_eV": -9.557, "lowest_empty_eV": 1.316}, "etchant_with_its_waters": {"molecules": "HO₂⁻ + H₂O", "highest_filled_eV": -8.452}}, "mechanism": "oxidation in several steps", "lowest_path_found": [{"point": "the reactants' complex", "molecules": "Ge₂SiH₈ + HO₂⁻ + H₂O", "free_energy_at_25_C_kJ_per_mol": {"ωB97M-V": 29.4, "PBE0-D3(BJ)": 29.5, "r²SCAN-D4": 28.6, "LC-ωPBE-D3(BJ)": 30.9, "CCSD(T)": 30.6, "ωB97M-V in C-PCM": 36.5}, "energy_without_thermal_terms_by_ωB97M-V_kJ_per_mol": -17.1, "centre": "Si2", "centre's_charge": 0.28, "centre's_neighbours": [{"atoms": "Si2–Ge3", "group": "GeH₃, which leaves", "length_ang": 2.389, "bond_order": 1.0, "charge": 0.23}, {"atoms": "Si2–Ge1", "group": "GeH₃", "length_ang": 2.389, "bond_order": 1.0, "charge": 0.23, "angle_from_the_leaving_atom": 110}, {"atoms": "Si2–H10", "group": "H", "length_ang": 1.486, "bond_order": 0.96, "charge": -0.12, "angle_from_the_leaving_atom": 110}, {"atoms": "Si2–H11", "group": "H", "length_ang": 1.489, "bond_order": 0.96, "charge": -0.12, "angle_from_the_leaving_atom": 109}]}, {"point": "saddle 1", "what": "Between the two ends of its descents, Si2–O4 forms.", "unstable_mode_per_cm": "66i", "that_mode_mostly_changes": ["Si2–O4"], "free_energy_at_25_C_kJ_per_mol": {"ωB97M-V": 31.7, "PBE0-D3(BJ)": 36.0, "r²SCAN-D4": 30.4, "LC-ωPBE-D3(BJ)": 37.9, "CCSD(T)": 36.6, "ωB97M-V in C-PCM": 21.9}, "energy_without_thermal_terms_by_ωB97M-V_kJ_per_mol": -22.9, "centre": "Si2", "centre's_charge": 0.34, "centre's_neighbours": [{"atoms": "Si2–Ge3", "group": "GeH₃, which leaves", "length_ang": 2.384, "bond_order": 0.98, "charge": 0.22}, {"atoms": "Si2–Ge1", "group": "GeH₃", "length_ang": 2.382, "bond_order": 0.99, "charge": 0.23, "angle_from_the_leaving_atom": 115}, {"atoms": "Si2–O4", "group": "O(O)", "length_ang": 2.536, "bond_order": 0.1, "charge": -0.62, "hydrogen_bonds_accepted": 1, "angle_from_the_leaving_atom": 76}, {"atoms": "Si2–H10", "group": "H", "length_ang": 1.512, "bond_order": 0.88, "charge": -0.19, "angle_from_the_leaving_atom": 103}, {"atoms": "Si2–H11", "group": "H", "length_ang": 1.484, "bond_order": 0.95, "charge": -0.13, "angle_from_the_leaving_atom": 116}]}, {"point": "intermediate 1", "what": "an adduct", "molecules": "Ge₂SiH₉O₂⁻ + H₂O", "free_energy_at_25_C_kJ_per_mol": {"ωB97M-V": 2.6, "PBE0-D3(BJ)": 4.8, "r²SCAN-D4": -2.9, "LC-ωPBE-D3(BJ)": 15.7, "CCSD(T)": 1.9, "ωB97M-V in C-PCM": -18.3}, "energy_without_thermal_terms_by_ωB97M-V_kJ_per_mol": -45.1, "centre": "Si2", "centre's_charge": 0.59, "centre's_neighbours": [{"atoms": "Si2–Ge3", "group": "GeH₃, which leaves", "length_ang": 2.411, "bond_order": 0.91, "charge": 0.15}, {"atoms": "Si2–Ge1", "group": "GeH₃", "length_ang": 2.563, "bond_order": 0.72, "charge": -0.01, "angle_from_the_leaving_atom": 91}, {"atoms": "Si2–O4", "group": "O(O)", "length_ang": 1.865, "bond_order": 0.4, "charge": -0.56, "hydrogen_bonds_accepted": 1, "angle_from_the_leaving_atom": 86}, {"atoms": "Si2–H10", "group": "H", "length_ang": 1.492, "bond_order": 0.9, "charge": -0.17, "angle_from_the_leaving_atom": 122}, {"atoms": "Si2–H11", "group": "H", "length_ang": 1.496, "bond_order": 0.89, "charge": -0.18, "angle_from_the_leaving_atom": 122}]}, {"point": "saddle 2", "what": "Between the two ends of its descents, Ge3–O4 forms, Si2–Ge3 breaks and O4–O5 breaks.", "unstable_mode_per_cm": "433i", "that_mode_mostly_changes": ["O4–O5", "Ge3–O4"], "free_energy_at_25_C_kJ_per_mol": {"ωB97M-V": 38.6, "PBE0-D3(BJ)": 28.8, "r²SCAN-D4": 0.5, "LC-ωPBE-D3(BJ)": 63.3, "CCSD(T)": 24.6, "ωB97M-V in C-PCM": 16.8}, "energy_without_thermal_terms_by_ωB97M-V_kJ_per_mol": -8.1, "centre": "Si2", "centre's_charge": 0.66, "centre's_neighbours": [{"atoms": "Si2–Ge3", "group": "GeH₃, which leaves", "length_ang": 2.588, "bond_order": 0.57, "charge": 0.06}, {"atoms": "Si2–Ge1", "group": "GeH₃", "length_ang": 2.41, "bond_order": 0.92, "charge": 0.14, "angle_from_the_leaving_atom": 94}, {"atoms": "Si2–O4", "group": "O(O)", "length_ang": 1.746, "bond_order": 0.58, "charge": -0.57, "hydrogen_bonds_accepted": 1, "angle_from_the_leaving_atom": 71}, {"atoms": "Si2–H10", "group": "H", "length_ang": 1.502, "bond_order": 0.88, "charge": -0.18, "angle_from_the_leaving_atom": 91}, {"atoms": "Si2–H11", "group": "H", "length_ang": 1.532, "bond_order": 0.77, "charge": -0.25, "angle_from_the_leaving_atom": 163}], "other_changing_bonds": [{"atoms": "Ge3–O4", "length_ang": 2.611, "bond_order": 0.16}, {"atoms": "O4–O5", "length_ang": 1.619, "bond_order": 0.83}]}, {"point": "the products' complex", "molecules": "GeSiH₅O⁻ + GeH₄O + H₂O", "free_energy_at_25_C_kJ_per_mol": {"ωB97M-V": -418.6, "PBE0-D3(BJ)": -401.4, "r²SCAN-D4": -415.6, "LC-ωPBE-D3(BJ)": -410.5, "CCSD(T)": -425.8, "ωB97M-V in C-PCM": -427.9}, "energy_without_thermal_terms_by_ωB97M-V_kJ_per_mol": -472.1, "centre": "Si2", "centre's_charge": 0.92, "centre's_neighbours": [{"atoms": "Si2–Ge3", "group": "GeH₃(O), which leaves", "length_ang": 4.304, "bond_order": 0, "charge": 0.81}, {"atoms": "Si2–Ge1", "group": "GeH₃", "length_ang": 2.407, "bond_order": 0.91, "charge": 0.12}, {"atoms": "Si2–O5", "group": "O", "length_ang": 1.607, "bond_order": 0.94, "charge": -1.09, "hydrogen_bonds_accepted": 2}, {"atoms": "Si2–H10", "group": "H", "length_ang": 1.501, "bond_order": 0.86, "charge": -0.22}, {"atoms": "Si2–H11", "group": "H", "length_ang": 1.501, "bond_order": 0.87, "charge": -0.2}]}], "barrier": {"at_25_C_kJ_per_mol": {"ωB97M-V": 38.6, "PBE0-D3(BJ)": 36.0, "r²SCAN-D4": 30.4, "LC-ωPBE-D3(BJ)": 63.3, "CCSD(T)": 36.6, "ωB97M-V in C-PCM": 36.5}, "range_over_the_methods_kJ_per_mol": 32.9, "that_range_as_percent_of_ωB97M-V's_barrier": 85, "by_ωB97M-V_it_runs": "from the separate reactants to saddle 2", "its_parts_by_ωB97M-V_kJ_per_mol": {"energy_in_a_vacuum": -137.2, "the_continuum": 129.1, "zero_point_energy": 0.9, "thermal_enthalpy": 2.1, "minus_T_times_entropy": 43.7}, "the_same_rise_by_the_structures'_B3LYP-D4_kJ_per_mol": 40.2}, "rates": [{"celsius": 25, "barrier_by_ωB97M-V_kJ_per_mol": 38.6, "log10_of_the_rate_per_second_with_1_mol_per_L_of_etchant": {"ωB97M-V": 6.0, "PBE0-D3(BJ)": 6.5, "r²SCAN-D4": 7.5, "LC-ωPBE-D3(BJ)": 1.7, "CCSD(T)": 6.4, "ωB97M-V in C-PCM": 6.4}, "log10_of_the_dilute_rate_constant_from_the_separate_reactants_by_ωB97M-V_L_per_mol_s": 6.0}, {"celsius": 80, "barrier_by_ωB97M-V_kJ_per_mol": 47.0, "log10_of_the_rate_per_second_with_1_mol_per_L_of_etchant": {"ωB97M-V": 5.9, "PBE0-D3(BJ)": 6.2, "r²SCAN-D4": 7.0, "LC-ωPBE-D3(BJ)": 2.3, "CCSD(T)": 6.1, "ωB97M-V in C-PCM": 6.3}}], "net_reaction": {"about": "That bond's reaction with the neutral reagent, between separate molecules in the continuum with no explicit water, each at 1 mol/L but for water, which is pure. The path's own products may differ from these, as by taking up water. Against eight measured equilibria, ωB97M-V's net reactions are 28 kJ/mol (109%) too favourable for the four in which HF replaces a borate's OH, and 6 (47%) off on average for the rest.", "smiles": "OO + [GeH3][SiH2][GeH3] >> O + [GeH3][O][SiH2][GeH3]", "free_energy_at_25_C_kJ_per_mol": {"ωB97M-V": -418.2, "PBE0-D3(BJ)": -396.6, "r²SCAN-D4": -407.6, "LC-ωPBE-D3(BJ)": -411.7, "CCSD(T)": -424.5, "ωB97M-V in C-PCM": -415.4}, "energy_without_thermal_terms_by_ωB97M-V_kJ_per_mol": -431.8}, "other_saddles_or_held_points": {"about": "These are the structures' own B3LYP-D4 energies, with no thermal terms, above the reactants' complex. None is on the paths above.", "list": [{"between": ["intermediate 1", "an intermediate with the bond broken and a new group on the centre"], "is_a_saddle": false, "energy_kJ_per_mol": 12.6, "changing_bonds_ang": ["Si–Ge 3.91"]}, {"between": ["the products' complex", "an intermediate with the bond broken and a new group on the centre"], "is_a_saddle": true, "energy_kJ_per_mol": 32.0, "changing_bonds_ang": ["Ge–O 2.94", "O–O 1.48"]}]}, "starts_in_the_search": 9846, "series": ["Si–GeH₃, with H or GeH₃ on the centre, in which what changes is the number of GeH₃ groups on the centre", "Si(GeH₃)–GeH₃, with H or OH on the centre, in which what changes is the number of OH groups on the centre", "Si(GeH₃)–GeH₃, with H or F on the centre, in which what changes is the number of F groups on the centre", "MH₂ with two M′H₃ groups, one of which leaves, in which what changes is the elements M and M′", "SiH₂(GeH₃)–GeH₃ with each etchant"], "structures_ang": {"the separate cluster": ["Ge -1.961 -0.333 0.190", "Si 0.163 0.576 0.803", "Ge 1.845 -0.081 -0.761", "H -2.370 0.162 -1.212", "H -1.897 -1.874 0.157", "H -3.062 0.081 1.189", "H 0.534 0.108 2.167", "H 0.075 2.062 0.844", "H 1.973 -1.617 -0.805", "H 3.225 0.506 -0.394", "H 1.476 0.410 -2.177"], "the reactants' complex": ["Ge -2.051 -0.679 1.421", "Si -0.895 1.284 0.700", "Ge -0.477 1.174 -1.649", "O 2.943 -0.699 -1.624", "O 2.809 0.064 -0.371", "O 1.899 -1.676 1.276", "H -1.249 -1.945 1.052", "H -3.427 -0.774 0.729", "H -2.277 -0.682 2.948", "H 0.381 1.424 1.449", "H -1.729 2.482 0.994", "H 0.522 2.255 -2.112", "H 0.088 -0.208 -2.043", "H -1.796 1.370 -2.428", "H 2.055 -0.631 -2.016", "H 2.245 -0.972 0.605", "H 0.960 -1.786 1.070"], "saddle 1": ["Ge 0.080 -1.187 1.557", "Si -0.343 1.108 1.079", "Ge -1.736 1.509 -0.814", "O 1.080 0.420 -0.905", "O 2.500 0.436 -0.547", "O 0.750 -1.851 -2.105", "H -0.723 -2.114 0.617", "H 1.574 -1.551 1.382", "H -0.297 -1.590 3.006", "H -1.195 1.567 2.241", "H 0.848 1.984 1.200", "H -3.217 1.708 -0.404", "H -1.313 2.785 -1.578", "H -1.709 0.341 -1.824", "H 2.550 -0.205 0.184", "H 0.873 -0.958 -1.623", "H 0.277 -2.402 -1.466"], "intermediate 1": ["Ge -0.551 -2.723 0.530", "Si -0.353 -0.174 0.706", "Ge -0.540 0.045 -1.688", "O -0.193 1.684 0.733", "O 0.013 2.191 2.090", "O 1.910 2.773 -0.627", "H 0.520 -3.510 -0.307", "H -0.450 -3.452 1.920", "H -1.886 -3.330 -0.036", "H -1.550 -0.150 1.596", "H 0.968 -0.334 1.390", "H -1.823 -0.676 -2.173", "H 0.641 -0.699 -2.362", "H -0.570 1.467 -2.305", "H 0.949 1.977 2.263", "H 1.132 2.366 -0.168", "H 1.783 2.545 -1.560"], "saddle 2": ["Ge -0.488 1.114 1.918", "Si 1.029 -0.249 0.634", "Ge -0.840 -1.841 -0.188", "O 1.070 -0.319 -1.111", "O 2.221 0.553 -1.843", "O -0.903 1.248 -2.358", "H 0.208 1.882 3.076", "H -1.142 2.202 1.027", "H -1.664 0.329 2.552", "H 1.570 -1.321 1.535", "H 2.228 0.703 0.674", "H -0.462 -3.058 -1.088", "H -1.425 -2.504 1.105", "H -2.091 -1.223 -0.887", "H 2.648 0.940 -1.052", "H -1.740 0.856 -2.067", "H -0.221 0.686 -1.928"], "the products' complex": ["Ge 1.600 -1.238 -1.673", "Si 0.878 1.036 -1.354", "Ge -0.969 -1.101 1.894", "O -1.614 -1.027 0.206", "O -0.661 1.151 -0.906", "O -1.313 2.668 1.151", "H 1.674 -2.061 -0.364", "H 0.664 -2.028 -2.623", "H 3.015 -1.315 -2.307", "H 1.834 1.639 -0.367", "H 1.173 1.729 -2.651", "H -1.145 -2.564 2.331", "H -1.793 -0.150 2.787", "H 0.512 -0.681 1.886", "H -1.276 -0.191 -0.249", "H -1.528 2.050 1.865", "H -1.052 2.083 0.374"]}, "run_times": ["search by a learned potential (OrbMol-v2) plus a model of solvation, 3 runs (11 to 17 atoms): 15 to 1,230 s each on 16 vCPUs (AMD EPYC, Intel Xeon).", "convergence of saddles, with the descents to their ends, by B3LYP-D4 in C-PCM water, in PySCF, 4 runs (17 atoms): 346 to 607 s each on 8 vCPUs (AMD EPYC, Intel Xeon).", "relaxation of the lowest candidates by B3LYP-D4 in C-PCM water, in PySCF, 3 runs (17 atoms): 186 to 298 s each on 8 vCPUs (AMD EPYC, Intel Xeon).", "vibrations by B3LYP-D4 in C-PCM water, in PySCF, 5 runs (17 atoms): 211 to 304 s each on 16 vCPUs (AMD EPYC, Intel Xeon).", "def2-TZVPD single points in PySCF, in four functionals in SMD water, and in ωB97M-V also in C-PCM and a vacuum, 11 runs (3 to 17 atoms): 18 to 310 s each on 4 vCPUs (AMD EPYC, Intel Xeon).", "relaxation of the lowest candidates by B3LYP-D4 in C-PCM water, in PySCF, 5 runs (3 to 12 atoms): 17 to 137 s each on 4 vCPUs (AMD EPYC).", "vibrations by B3LYP-D4 in C-PCM water, in PySCF, 5 runs (3 to 12 atoms): 7 to 320 s each on 4 vCPUs (AMD EPYC).", "search by a learned potential (OrbMol-v2) plus a model of solvation, 3 runs (3 to 6 atoms): 10 to 418 s each on 4 vCPUs (AMD EPYC)."]}